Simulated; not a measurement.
{"formula": "Pd3Bi2P", "space_group": "Cmcm", "property": "plasma frequency and Fermi velocity", "method": {"name": "r²SCAN", "program": "The DFT code and BoltzTraP2 26.3.1", "known_error": "In our tests on 28 metals, its plasma frequencies missed the measured ones by 13% in the median and were mostly too high, most of all in the magnets Fe and FeSn, at 1.7 and 2.6 times the measured."}, "notes": ["BoltzTraP2 interpolated the bands from 5113 irreducible k-points. The sums over the Fermi surface are at 300 K, without spin–orbit coupling. The plasma frequency is Drude's, unscreened. All electrons are taken to have one mean free path λ, which isn't calculated. Correlations that make electrons heavier are left out."], "structure": {"cell": {"a": 11.392, "b": 7.909, "c": 5.577}, "sites": [["Pd", "4c", 0, 0.0599, 0.25], ["Pd", "8e", 0.3725, 0, 0], ["Bi", "8g", 0.1757, 0.8283, 0.25], ["P", "4c", 0, 0.3463, 0.25]], "relaxed_in": "r²SCAN", "starting_structure": "a calculated one from the Alexandria database"}, "values": {"plasma_frequency_eV": 4.04, "rms_fermi_velocity_1e5_m_per_s": 4.91, "resistivity_times_mean_free_path_1e-16_ohm_m2": 16.1, "lowest_plasma_frequency_eV": 3.7, "highest_plasma_frequency_eV": 4.31, "resistivity_times_mean_free_path_along_best_axis_1e-16_ohm_m2": 14.2, "resistivity_times_mean_free_path_along_worst_axis_1e-16_ohm_m2": 19.8}, "ground_state": {"method": "r²SCAN", "program": "dft", "energy_above_hull_meV_per_atom": 102, "magnetic_order": "none"}, "notes_on_the_results": {"notes": ["The plasma frequency is 4.31 eV along b, 4.08 along c and 3.70 along a, with a root mean square of 4.04. On their own k-mesh, these sums have 0.54 states per eV and atom at the Fermi level.", "The resistivity times λ is 14.2 × 10⁻¹⁶ Ω m² along b, 15.4 along c and 19.8 along a, with a harmonic mean of 16.1.", "The remaining notes are on the crystal's structure and ground state.", "The crystal's relaxation began in space group C2/c with 12 atoms in the primitive cell, and ended within 0.03 Å of the higher symmetry of space group Cmcm."]}, "run_times": {"this_property": ["r²SCAN single point with band energies, 14 runs (12 atoms, 192 k-points): from 7 s (bands at 86 k-points) to 80 s (bands at 1,023 k-points) on 16 vCPUs, summing to 10 min.", "BoltzTraP2, band interpolation and Boltzmann transport, 4 runs (12 atoms): from 3 s (6 bands, 233 irreducible k-points) to 12 s (6 bands, 1,707 irreducible k-points) on 4 vCPUs (AMD EPYC), summing to 25 s.", "BoltzTraP2, band interpolation and Boltzmann transport (12 atoms, 6 bands, 5,113 irreducible k-points): 88 s on 32 vCPUs (AMD EPYC).", "Together these used 3.5 vCPU-hours."]}}